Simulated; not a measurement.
{"material": "amorphous Sb₅₅Ge₁₀Te₂₆Se₉", "family": "selector and phase-change alloys", "design": {"base": "Sb", "second": "Se", "second_percent": 9, "third": "Te", "third_percent": 26, "fourth": "Ge", "fourth_percent": 10}, "nominal_atomic_percent": {"Ge": 10.0, "Sb": 55.0, "Se": 9.0, "Te": 26.0}, "method": "One cell of this glass, which learned potentials quenched from the melt and DFT then relaxed. One cell's values scatter about the glass's. The melts were cooled under a load, which was chosen to bring six trial glasses near their measured densities. So fast a quench leaves more disorder than a real glass has, and the composition may really crystallise or unmix. The cells were relaxed in r²SCAN+rVV10 at one k-point, without spin, first by VASP and then more tightly by our DFT code, which moved this cell's atoms by up to 0.67 Å. The density, the neighbours, the spectrum and HSE06's levels are our DFT code's, of the cells as it left them. The moduli, the formation energy and any dielectric constant are VASP's, of the cells as VASP had left them. A cell counts as relaxed if no force is over 0.15 eV/Å. A learned potential proposes how the ions follow a strain or a field, and directions in which it slides are pinned. That can leave one cell's modulus a fifth too high. The moduli are Voigt's averages, an upper bound. Neighbours are counted within 0.4 Å of the sum of their covalent radii but not across four-membered rings, and their means are over the atoms. The mean bond length averages each kind of bond's median. The formation energy is from the elements' crystals and molecules, whose runs had their own cutoff and k-meshes, with no correction. The electrons' responses are plain r²SCAN's. The spectrum is our DFT code's, of independent electrons on a 2×2×2 mesh, with the empty bands raised by HSE06's shift. Tauc's line is fitted where α is 100,000 to 400,000 per cm. The index is at 1550 nm, from that spectrum alone. The index leaves out the defects' absorption, below the Tauc gap or under 0.25 eV in r²SCAN. A nearly gapless cell's index can be a fifth from the others'. In plain r²SCAN this cell's gap is 0.27 eV at Γ, but 0.07 eV on the spectrum's mesh, so a gap at Γ overstates its band gap.", "check_against_measurements": {"summary": "Against measurements on chalcogenide films and glasses, this method's mean error, and its root-mean-square error in a change, were: density 3% low and 4% (32 cases, and 1 with no value); Young's modulus 14% low and 20% (32 cases); index 7% high and 11% (18 cases); dielectric constant κ 4% high and 24% (8 cases, and 2 with no value); Tauc gap 22% low and 29% (27 cases). Over amorphous materials of all sorts, they were 1% high and 2% for 50 bond lengths, and 1% high and 13% for 53 coordination numbers. Between like materials the Tauc gap did no better than predicting no change. There were too few cases to judge dielectric constant κ. No formation energy or thermal conductivity was compared. The check didn't have our DFT code's relaxation, spectra and levels, so the errors with those are untested.", "properties": {"density": {"bar": "met", "least_change_taken_as_resolved": "10%"}, "Young's modulus": {"bar": "missed, with an error in a change of 20%, against a bar of 13% and 44% for predicting no change", "least_change_taken_as_resolved": "22%"}, "refractive index": {"bar": "missed, with an error in a change of 11%, against a bar of 3.5% and 22% for predicting no change", "least_change_taken_as_resolved": "13%"}, "mean bond length": {"bar": "missed, with an error in a change of 2.7% among films, against a bar of 2% and 22% for predicting no change", "least_change_taken_as_resolved": "4%"}, "mean coordination number": {"bar": "missed, with an error in a change of 13% (15% among films), against a bar of 10% and 69% for predicting no change", "least_change_taken_as_resolved": "17%"}}, "failed": {"Tauc gap, between like materials": "an error in a change of 29%, against a bar of 9% and 24% for predicting no change"}}, "atoms_in_the_cell": {"Ge": 10, "Sb": 56, "Se": 9, "Te": 26}, "density_g_per_cm3": 5.847, "youngs_modulus_gpa": null, "mean_coordination": 3.01, "mean_bond_length_angstrom": 2.823, "formation_energy_ev_per_atom": 0.049, "refractive_index": 5.234, "tauc_gap_ev": 0.406, "bulk_modulus_gpa": null, "shear_modulus_gpa": null, "hse06_gap_between_levels_at_gamma_ev": 0.43, "failures": ["It gave no response to a field. As VASP had left it, its gap in r²SCAN is under 0.25 eV, which is too narrow for a finite field."], "structure_from_the_learned_potential": {"cubic_cell_side_angstrom": 14.66, "positions_angstrom": {"Ge": [[11.123, 3.897, 14.296], [7.437, 6.744, 5.199], [10.292, 4.666, 3.41], [9.36, 2.19, 0.934], [13.443, 5.289, 14.23], [2.233, 6.803, 8.853], [2.904, 5.972, 6.572], [3.252, 3.493, 6.139], [9.772, 9.525, 6.197], [10.658, 11.769, 5.884]], "Sb": [[7.705, 5.531, 9.473], [2.18, 14.038, 11.025], [9.406, 14.147, 0.895], [12.479, 0.316, 1.13], [4.577, 10.523, 2.639], [0.476, 6.546, 5.315], [0.799, 6.154, 12.493], [2.06, 11.804, 12.836], [0.119, 3.036, 6.722], [0.167, 13.318, 14.564], [2.493, 3.79, 12.334], [4.139, 6.59, 0.447], [1.617, 12.921, 2.31], [4.997, 5.202, 12.169], [3.82, 7.945, 4.768], [11.431, 8.086, 4.694], [6.128, 3.24, 3.543], [7.52, 10.213, 9.653], [2.622, 0.962, 2.753], [14.362, 12.414, 4.545], [10.905, 11.725, 3.203], [14.373, 3.215, 9.582], [7.356, 8.291, 11.844], [1.394, 9.32, 5.432], [9.365, 13.945, 6.708], [4.184, 7.48, 10.65], [2.197, 6.964, 2.562], [5.131, 14.614, 8.305], [5.876, 3.427, 10.178], [5.527, 9.966, 13.32], [0.147, 12.733, 8.978], [12.416, 12.517, 12.497], [10.374, 10.883, 11.208], [7.561, 5.593, 14.262], [4.591, 12.977, 0.673], [2.866, 8.377, 13.139], [11.55, 7.476, 12.207], [5.878, 6.166, 7.29], [14.446, 6.135, 9.747], [12.171, 9.032, 9.736], [9.872, 5.876, 5.695], [9.482, 4.629, 12.19], [12.932, 4.341, 3.786], [3.345, 12.326, 8.209], [5.104, 13.962, 11.208], [7.396, 9.407, 4.982], [14.195, 2.04, 2.622], [3.012, 0.488, 5.624], [1.282, 1.026, 13.266], [13.589, 8.902, 13.763], [9.643, 9.239, 13.457], [10.997, 0.678, 9.748], [9.287, 3.625, 7.981], [7.873, 2.167, 11.938], [10.384, 0.191, 12.557], [7.36, 12.152, 14.508]], "Se": [[0.627, 0.44, 6.75], [13.424, 7.187, 1.106], [8.345, 1.483, 9.364], [6.526, 5.82, 3.219], [10.105, 13.009, 9.09], [13.291, 10.401, 3.318], [13.563, 14.472, 10.42], [12.111, 10.879, 0.005], [12.289, 3.026, 5.931]], "Te": [[11.383, 4.202, 9.729], [8.049, 12.871, 11.884], [12.881, 11.212, 7.136], [6.844, 2.954, 0.321], [9.953, 6.035, 1.198], [5.785, 9.093, 7.597], [6.787, 12.793, 6.87], [13.043, 6.859, 7.087], [5.966, 3.154, 6.425], [4.793, 11.17, 10.64], [9.656, 8.256, 8.504], [12.67, 1.854, 13.143], [12.341, 14.365, 4.103], [3.174, 3.968, 3.481], [0.003, 10.643, 11.175], [0.701, 3.815, 0.724], [9.169, 2.342, 3.598], [3.956, 1.16, 14.084], [9.45, 9.194, 2.728], [6.077, 8.545, 1.21], [3.231, 12.245, 5.366], [5.354, 14.613, 2.935], [8.325, 13.42, 3.422], [2.627, 3.001, 9.588], [1.997, 9.794, 1.752], [1.663, 9.325, 8.24]]}}, "structure_relaxed_by_dft": {"cubic_cell_side_angstrom": 14.868, "positions_angstrom": {"Ge": [[11.113, 3.986, 14.672], [7.466, 6.797, 5.322], [10.288, 4.762, 3.346], [9.143, 2.397, 0.852], [13.526, 5.174, 14.142], [2.227, 6.929, 8.972], [2.566, 6.199, 6.565], [3.033, 3.717, 6.012], [9.823, 9.593, 6.349], [10.94, 11.751, 6.0]], "Sb": [[7.759, 5.452, 9.475], [2.384, 14.526, 11.088], [9.471, 14.569, 1.179], [12.546, 0.084, 1.384], [5.064, 11.059, 2.579], [0.209, 7.061, 5.47], [0.91, 6.137, 12.725], [2.284, 12.421, 13.066], [14.812, 3.207, 6.814], [0.148, 13.562, 14.628], [2.48, 3.782, 12.205], [4.095, 6.821, 0.503], [1.508, 13.366, 2.279], [4.972, 5.183, 12.299], [3.765, 8.037, 4.922], [11.448, 8.137, 4.819], [6.016, 3.461, 3.561], [7.549, 10.236, 9.861], [3.179, 0.86, 1.944], [14.619, 12.526, 4.867], [11.157, 11.871, 3.32], [14.433, 3.425, 9.673], [7.358, 8.282, 12.024], [1.469, 9.626, 5.659], [9.808, 13.963, 6.944], [4.264, 7.493, 10.734], [2.185, 6.923, 2.761], [5.671, 14.537, 8.327], [6.003, 3.368, 10.398], [5.563, 10.082, 13.422], [0.457, 12.916, 9.515], [12.587, 12.431, 12.855], [10.409, 10.964, 11.48], [7.551, 5.697, 14.324], [5.582, 12.846, 0.33], [3.003, 8.524, 13.239], [11.815, 7.508, 12.094], [5.878, 6.086, 7.377], [14.676, 6.302, 10.039], [12.25, 9.185, 9.685], [9.916, 5.887, 5.705], [9.569, 4.618, 12.452], [12.974, 4.418, 3.682], [3.525, 12.737, 7.629], [5.239, 13.959, 11.135], [7.461, 9.471, 5.133], [14.173, 1.991, 2.75], [2.789, 0.626, 6.987], [0.787, 1.3, 13.408], [13.764, 8.853, 13.896], [9.78, 9.053, 13.557], [11.315, 0.532, 10.23], [9.408, 3.477, 8.119], [7.996, 2.167, 12.112], [10.593, 14.691, 12.958], [8.323, 12.045, 0.095]], "Se": [[0.187, 0.579, 6.978], [13.532, 7.009, 0.9], [8.629, 1.364, 9.616], [6.486, 5.994, 3.286], [10.815, 13.075, 9.241], [13.691, 10.742, 3.297], [13.84, 14.444, 10.953], [12.132, 10.644, 0.029], [12.36, 3.308, 5.975]], "Te": [[11.499, 4.285, 9.777], [8.24, 12.756, 12.239], [13.243, 11.365, 7.147], [6.622, 3.149, 0.292], [9.856, 6.237, 1.182], [5.911, 9.065, 7.811], [7.379, 12.597, 7.238], [13.047, 7.105, 7.418], [5.824, 3.227, 6.397], [4.757, 11.227, 10.683], [9.716, 8.319, 8.654], [12.536, 1.749, 13.665], [12.548, 14.495, 4.382], [2.855, 4.135, 3.335], [0.517, 10.799, 11.483], [0.482, 3.545, 0.593], [8.977, 2.53, 3.552], [3.59, 1.043, 14.077], [9.535, 9.374, 2.893], [6.119, 8.718, 1.209], [3.956, 13.709, 5.012], [5.864, 0.107, 2.339], [8.544, 13.503, 3.678], [2.575, 3.408, 9.403], [2.393, 10.671, 1.8], [1.67, 9.495, 8.469]]}}, "structure_as_vasp_had_left_it": {"cubic_cell_side_angstrom": 14.875, "positions_angstrom": {"Ge": [[11.17, 3.99, 14.658], [7.455, 6.83, 5.323], [10.309, 4.776, 3.365], [9.163, 2.421, 0.847], [13.568, 5.188, 14.155], [2.206, 6.983, 8.991], [2.592, 6.207, 6.612], [3.107, 3.726, 6.107], [9.811, 9.642, 6.327], [10.922, 11.806, 5.991]], "Sb": [[7.836, 5.545, 9.493], [2.373, 14.573, 11.086], [9.477, 14.596, 1.167], [12.562, 0.105, 1.383], [4.968, 10.865, 2.609], [0.185, 6.991, 5.543], [0.924, 6.106, 12.687], [2.294, 12.45, 13.05], [0.04, 3.123, 6.752], [0.125, 13.595, 14.581], [2.585, 3.788, 12.242], [3.983, 6.744, 0.462], [1.443, 13.258, 2.239], [5.02, 5.307, 12.321], [3.743, 8.045, 4.937], [11.445, 8.171, 4.81], [6.051, 3.436, 3.589], [7.527, 10.328, 9.873], [3.126, 0.772, 2.027], [14.601, 12.533, 4.845], [11.144, 11.907, 3.307], [14.623, 3.346, 9.632], [7.362, 8.312, 12.001], [1.394, 9.596, 5.619], [9.794, 14.017, 6.945], [4.239, 7.585, 10.725], [2.158, 6.858, 2.808], [5.659, 14.64, 8.294], [6.05, 3.486, 10.413], [5.555, 10.07, 13.474], [0.431, 12.987, 9.477], [12.566, 12.459, 12.815], [10.349, 10.983, 11.493], [7.658, 5.755, 14.356], [5.57, 12.793, 0.469], [2.959, 8.565, 13.246], [11.83, 7.512, 12.063], [5.896, 6.152, 7.42], [14.675, 6.229, 10.02], [12.282, 9.216, 9.64], [9.912, 5.919, 5.717], [9.645, 4.651, 12.422], [13.001, 4.464, 3.689], [3.515, 12.744, 7.789], [5.237, 14.034, 11.11], [7.447, 9.511, 5.106], [14.185, 2.008, 2.773], [2.813, 0.442, 6.577], [0.849, 1.349, 13.424], [13.809, 8.877, 13.828], [9.798, 9.046, 13.56], [11.269, 0.506, 10.2], [9.426, 3.502, 8.139], [8.007, 2.214, 12.122], [10.565, 14.725, 12.967], [8.334, 12.031, 0.208]], "Se": [[0.223, 0.488, 6.96], [13.627, 7.058, 0.87], [8.578, 1.389, 9.617], [6.507, 5.983, 3.29], [10.701, 13.035, 9.26], [13.626, 10.718, 3.322], [13.832, 14.529, 10.91], [12.197, 10.677, 14.86], [12.426, 3.42, 6.034]], "Te": [[11.561, 4.083, 9.842], [8.204, 12.75, 12.357], [13.215, 11.426, 7.17], [6.644, 3.232, 0.319], [9.959, 6.268, 1.197], [5.912, 9.131, 7.802], [7.332, 12.69, 7.173], [12.969, 7.149, 7.45], [5.91, 3.265, 6.441], [4.75, 11.276, 10.726], [9.714, 8.401, 8.651], [12.562, 1.746, 13.664], [12.543, 14.526, 4.378], [2.872, 4.079, 3.413], [0.512, 10.849, 11.451], [0.514, 3.571, 0.621], [9.021, 2.526, 3.556], [3.618, 1.007, 14.17], [9.514, 9.41, 2.871], [6.085, 8.572, 1.149], [3.743, 13.08, 4.998], [5.821, 0.067, 2.482], [8.563, 13.589, 3.695], [2.692, 3.329, 9.425], [2.319, 10.548, 1.697], [1.603, 9.527, 8.444]]}}, "notes_on_the_results": {"why_null": "Values of youngs_modulus_gpa, bulk_modulus_gpa and shear_modulus_gpa that aren't known to be sound are left out."}, "run_times": ["melt and quench on a learned NEP in LAMMPS, and an anneal on PET-MAD-S 1.6, 6 runs (99 to 101 atoms): 623 to 1,812 s each on 4 vCPUs (AMD EPYC, Intel Xeon).", "r²SCAN+rVV10 relaxation in our DFT code, 6 runs (99 to 101 atoms): 94 to 253 s each on 8 vCPUs (AMD EPYC, Intel Xeon).", "r²SCAN optical spectrum and HSE06 levels in our DFT code, 6 runs (99 to 101 atoms): 120 to 196 s each on 16 vCPUs (AMD EPYC)."]}